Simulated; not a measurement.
{"material": "amorphous In₅₀Sn₂₇Ga₁₄Al₉ oxide", "nominal_atomic_percent": {"Al": 3.42, "Ga": 5.31, "In": 18.98, "O": 62.05, "Sn": 10.25}, "how_its_cells_were_made": "The learned potential PET-MAD-S 1.6 cooled 6 melts of about 101 atoms (starting temperature 3600 to 4400 K) at 80 to 250 K/ps, with its pressure corrected to DFT's, to 45% of their starting temperature, and then to 300 K in a few ps. VASP, in r²SCAN+rVV10 without spin, then relaxed each glass's atoms and volume at 0 K. Springs kept the hot anions from pairing. So fast a quench leaves more disorder than a real glass has, and the composition may really crystallise or unmix.", "cell": "Number 4 of 6. One cell's values scatter about the glass's.", "atoms_in_the_cell": {"Al": 4, "Ga": 5, "In": 19, "O": 62, "Sn": 10}, "structure": {"method": "A learned potential's quench, last relaxed in r²SCAN+rVV10 by our DFT code.", "cubic_cell_side_angstrom": 10.866, "positions_angstrom": {"Al": [[1.11, 4.41, 2.55], [5.76, 3.56, 10.81], [2.87, 5.36, 10.75], [9.69, 1.74, 6.98]], "Ga": [[8.11, 1.01, 4.05], [8.53, 6.81, 10.59], [3.49, 1.21, 2.93], [7.19, 2.17, 8.96], [4.17, 3.94, 6.52]], "In": [[10.35, 9.5, 5.89], [9.39, 9.53, 8.93], [5.38, 6.6, 0.89], [7.12, 9.7, 0.5], [0.5, 6.93, 9.2], [10.02, 4.02, 9.36], [2.54, 9.69, 4.97], [3.62, 6.61, 4.19], [6.55, 5.64, 8.39], [8.63, 4.27, 2.0], [2.15, 9.7, 8.86], [7.32, 6.93, 3.27], [5.34, 0.98, 6.01], [0.35, 1.76, 4.0], [0.84, 4.52, 6.0], [3.53, 6.64, 7.48], [10.1, 9.74, 2.35], [5.44, 9.68, 3.31], [1.98, 1.59, 7.63]], "O": [[0.47, 8.97, 9.75], [1.78, 4.34, 0.8], [7.04, 3.97, 9.64], [6.22, 8.36, 1.84], [10.5, 8.03, 7.52], [0.42, 2.37, 6.52], [4.22, 0.1, 4.49], [8.58, 8.08, 5.74], [10.15, 5.86, 10.49], [0.55, 8.22, 1.78], [4.54, 4.79, 0.03], [3.46, 8.61, 3.14], [8.16, 10.67, 2.02], [4.66, 4.89, 8.0], [8.41, 6.62, 8.71], [3.26, 6.92, 0.69], [1.64, 10.42, 6.82], [1.87, 0.4, 3.51], [7.88, 5.08, 6.73], [8.78, 8.65, 10.77], [0.86, 2.58, 9.37], [10.38, 5.26, 2.49], [8.95, 2.59, 8.3], [6.53, 2.29, 7.17], [0.47, 2.72, 2.15], [2.25, 5.87, 9.17], [10.72, 5.21, 7.74], [2.8, 9.91, 0.18], [8.86, 2.21, 5.48], [10.41, 6.03, 5.23], [5.96, 7.96, 4.51], [5.46, 4.37, 5.29], [3.63, 2.21, 6.54], [7.01, 10.52, 4.81], [2.95, 1.71, 1.0], [5.24, 9.97, 6.96], [7.96, 0.71, 10.14], [9.73, 0.02, 7.33], [3.81, 2.96, 3.3], [3.11, 0.66, 9.07], [3.61, 8.28, 8.74], [5.09, 5.8, 2.89], [9.88, 0.09, 4.19], [6.16, 7.24, 9.95], [2.83, 5.16, 6.03], [7.54, 4.77, 3.8], [7.47, 9.32, 8.08], [9.15, 7.92, 3.05], [4.89, 0.3, 1.89], [6.51, 3.43, 1.53], [5.47, 1.99, 10.09], [6.48, 2.18, 4.33], [8.79, 2.21, 2.75], [10.7, 0.48, 0.81], [7.61, 6.05, 1.18], [1.13, 3.65, 4.22], [3.16, 7.83, 5.78], [0.66, 8.69, 4.43], [9.39, 3.22, 0.3], [5.5, 10.03, 10.2], [1.85, 6.04, 3.19], [5.79, 7.33, 7.22]], "Sn": [[0.02, 6.96, 3.47], [1.16, 2.25, 0.42], [8.93, 1.39, 0.91], [2.45, 8.52, 1.45], [4.2, 0.57, 10.8], [6.78, 8.87, 6.12], [9.3, 6.52, 6.85], [5.56, 3.81, 3.27], [5.56, 8.78, 8.68], [7.34, 3.56, 5.64]]}}, "density": {"method": "The volume that VASP's r²SCAN+rVV10 gave after the learned potential's quench.", "known_error": "It was 4% from the measured density (root mean square) in 45 oxide glasses and dense films.", "g_per_cm3": 6.23}, "thermal_conductivity": {"method": "Calculated by the harmonic theory of Allen and Feldman, in r²SCAN+rVV10 without spin, by our plane-wave PAW DFT code. That relaxed the cell's atoms again at its volume, to 0.003 eV/Å, and found its force constants by perturbation theory, at 500 eV and Γ. They were interpolated to 4×4×4 wavevectors, with the long-ranged forces of the Born charges. A mode's diffusivity sums its couplings to the others by the heat flux, and we gave that sum's delta function a Gaussian's standard deviation of 1.1 meV, which is four spacings of the lower half of the modes. The modes have Bose–Einstein statistics, and the structure is frozen at every temperature. Anharmonicity, the long free paths of sound waves, any electrons' heat and a film's interfaces are left out.", "known_error": "It usually reads low, and it failed its check on films. For about 55 bulk oxide glasses at room temperature, it gave a median 0.8 of the measured value, and 0.65 to 1.1 for eight in ten. About a quarter of those were measured as diffusivities, which we multiplied by our own heat capacities. For 19 oxide and nitride films the median was 0.8 too, but that range was 0.5 to 1.6, and it predicted the changes between one laboratory's films no better than assuming none. In–Zn and In–Ga–Zn oxides read 0.45 to 0.75, and no oxide of Hf or Zr could be checked. Other temperatures are nearly unchecked, and the cold values can be much lower still, as Si₃N₄'s was at 100 K.", "cautions": ["Some of these results are doubtful; see the notes after them."], "at_300_k_w_per_m_k": 0.75, "along_x_y_and_z_at_300_k_w_per_m_k": [0.692, 0.794, 0.762], "by_temperature_w_per_m_k": {"100 K": 0.42, "150 K": 0.552, "200 K": 0.643, "250 K": 0.706, "300 K": 0.75, "400 K": 0.804, "500 K": 0.833, "600 K": 0.851}, "notes_on_the_results": {"cautions": ["In this cell, the Bragg reflections are near or over our limit for a glass, so there may be some crystalline order."]}}, "dielectric_response": {"method": "Perturbation theory in r²SCAN+rVV10 by our DFT code, on a shifted 2×2×2 mesh, with the ions' part from the harmonic modes at Γ. One soft mode can dominate that part in a cell.", "known_error": "These weren't themselves checked against measurements. In 356 oxide cells both constants were a median 2% above those of a method in VASP, whose static constant erred by about 25% against measured oxides. That one was 1.6 to 1.8 times too high for five of nine films with much La or Zr, and only 0.4 to 0.6 of the four highest measured constants, those of Nb₂O₅, SrTa₂O₆, LaLuO₃ and a bismuth borate.", "electronic_dielectric_constant": 4.1, "static_dielectric_constant": 16.6, "mean_born_charges_e": {"Al": 2.83, "Ga": 3.08, "In": 3.28, "O": -2.07, "Sn": 3.93}}, "notes_on_the_results": {"remarks": ["2 of the 6 melts showed Bragg peaks at first, and ended amorphous only when cooled again, faster."]}, "run_times": ["r²SCAN+rVV10 relaxation, perturbation theory with a field and Allen–Feldman sums in our DFT code (100 atoms): 685 s on 16 vCPUs (AMD EPYC)."]}